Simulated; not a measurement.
{"formula": "YMgNi", "space_group": "C2/m", "property": "Bader charges", "method": {"name": "r²SCAN, with Bader's analysis of an all-electron density by linearised augmented plane waves (LAPW), on the structure that was relaxed by PAW", "program": "The DFT code, after a first analysis in the DFT code", "known_error": "LAPW is used since a first analysis by PAW showed a very flat density between the atoms. There a small change of the density can create, remove or multiply the electrons outside the atoms, and the DFT code warns that even a small error or strain can change an atom's charge by over 1 e. We give no figure for LAPW's own error, and these values are for one functional, one volume and one k-mesh, and for its default basis. A larger basis can still change or remove a faint maximum."}, "notes": ["A Bader charge is not an oxidation state: in a salt it's usually smaller, and in an alloy it also counts how the atoms share the space.", "Our own script averages the atoms' charges, and gives any maximum of the density on a bond between two like atoms of a non-metal or metalloid to those atoms.", "Electrons between the atoms, as in an electride, count as an atom's unless the density has a maximum there."], "values": {"mean_charges_e": {"Y": 1.45, "Mg": 0.93, "Ni": -2.38}, "mean_basin_volumes_Å3": {"Y": 18.0, "Mg": 12.6, "Ni": 31.1}}, "structure": {"cell": {"a": 10.072, "b": 3.936, "c": 7.346, "beta": 122.19}, "sites": [["Y", "4i", 0.0735, 0, 0.3375], ["Mg", "4i", 0.316, 0, 0.9194], ["Ni", "4i", 0.369, 0, 0.3397]], "relaxed_in": "r²SCAN", "starting_structure": "a calculated one from the Open Quantum Materials Database"}, "ground_state": {"method": "r²SCAN", "program": "dft", "energy_above_hull_meV_per_atom": 15, "magnetic_order": "none"}, "notes_on_the_results": {"notes": ["LAPW finds no maxima of the density that belong to no atom, but a small change of the density could create some.", "A run by PAW on the same build, with a cutoff of 700 eV, has no electrons outside the atoms, and the same charges within 0.01 e.", "The remaining notes are on the crystal's structure and ground state.", "The crystal lies 15 meV per atom above another structure of this formula, one built by analogy in space group Cmcm."]}, "run_times": {"this_property": ["r²SCAN single point with Bader charges (6 atoms, 756 k-points): 42 s on 4 vCPUs (AMD EPYC).", "r²SCAN all-electron LAPW single point with Bader charges (6 atoms, 756 k-points): 3.0 min on 4 vCPUs (Intel Xeon).", "r²SCAN single point with Bader charges (6 atoms, 756 k-points, 700 eV cutoff): 30 s on 4 vCPUs (Intel Xeon).", "Together these used 17 vCPU-minutes."]}}